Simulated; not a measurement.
{"formula": "LaPt", "space_group": "Cmcm", "property": "relaxed structure and ground state", "method": {"name": "revPBE", "program": "dft", "in_general": "The crystal is relaxed with density functional theory in a plane-wave PAW code, using revPBE, a GGA functional, with spin. DFT starts from a learned potential's guess (PET-MAD or PET-OMat) where that lies near the starting structure, and from the starting structure too where the guess goes far. A few collinear magnetic orders are tried wherever a moment survives, and the relaxation keeps the starting symmetry unless such an order lowers it. All this is at 0 K, for perfectly ordered crystals, without zero-point energy, spin–orbit coupling, a Hubbard U or long-range dispersion forces."}, "values": {"volume_Å3_per_atom": 26.07, "density_g_per_cm3": 10.64, "formation_energy_eV_per_atom": -1.176, "band_gap_eV": 0.0, "magnetic_order": "none"}, "structure": {"cell": {"a": 4.021, "b": 11.252, "c": 4.61}, "sites": [["La", "4c", 0, 0.1352, 0.25], ["Pt", "4c", 0, 0.4082, 0.25]], "relaxed_in": "revPBE", "starting_structure": "a calculated one from the Materials Project", "before_relaxation": {"space_group": "Cmcm", "cell": {"a": 3.985, "b": 11.166, "c": 4.546}, "sites": [["La", "4c", 0, 0.1356, 0.25], ["Pt", "4c", 0, 0.4088, 0.25]]}}, "notes_on_the_results": {"notes": ["Relaxed LaPt: space group Cmcm, 4 atoms in the primitive cell, 26.07 Å³ per atom, 10.64 g/cm³", "Neighbours: La has 7 Pt (1 at 3.07, 4 at 3.10 and 2 at 3.25 Å) and 8 La (2 at 3.82, 4 at 4.00 and 2 at 4.02 Å). Pt has 7 La (1 at 3.07, 4 at 3.10 and 2 at 3.25 Å) and 2 Pt at 3.10 Å.", "Formation energy: −1.176 eV per atom, from double hcp La (space group P6_3/mmc) and fcc Pt (space group Fm-3m).", "Magnetism: no moments. No lower state came from starting with parallel or opposed spins.", "Band gap (revPBE): none, so it is a metal. The density of states at the Fermi level, averaged over about 0.1 eV, is 0.74 per eV per atom."]}, "run_times": {"this_calculation": ["revPBE single point, 11 runs: from 4 s (4 atoms, 320 k-points, light settings) to 17 s (8 atoms, 192 k-points, spin-polarised, light settings) on 4 vCPUs (AMD EPYC), summing to 95 s.", "revPBE relaxation (4 atoms, 420 k-points, 5 steps): 9 s on 4 vCPUs (AMD EPYC).", "revPBE relaxation (4 atoms, 2,112 k-points, 4 steps): 8 s on 16 vCPUs (AMD EPYC).", "revPBE single point with band energies (4 atoms, 420 k-points, bands at 318 k-points): 8 s on 4 vCPUs (AMD EPYC).", "Together these used 9.6 vCPU-minutes."]}}